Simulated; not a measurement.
{"formula": "AcAl2CrO6", "space_group": "C2/c", "property": "effective masses", "method": {"name": "r²SCAN+U without spin–orbit coupling or phonons, as the bare bands' conductivity masses, averaged over each edge's carriers at 300 K", "program": "The DFT code and BoltzTraP2 26.3.1"}, "notes": ["A carrier's mass is the harmonic mean over directions.", "The distance to the next band is the least at one k-point, among the states within 0.1 eV of the edge.", "A density-of-states mass is that of one band with both spins which would hold as many carriers.", "The moments are held in their order, which a real crystal may have lost at 300 K. Another order, even of nearly the same energy, can halve or double a heavy mass.", "These masses can depend strongly on the U, and with the same U two codes differed by a quarter in one of our tests. Real carriers in such a crystal may hop as small polarons, which are left out.", "Coordinates of k are in the reciprocal axes of the conventional cell.", "The remaining notes are on the crystal's structure and ground state.", "In our tests on oxides, the gap in r²SCAN with a U missed measured ones by 0.5 eV on average, and was about as often too wide as too narrow.", "r²SCAN+U can choose the wrong magnetic order, or give one to a crystal that really has none."], "caution": "Some of these results are doubtful; see the notes after them.", "structure": {"cell": {"a": 10.038, "b": 9.206, "c": 5.484, "beta": 105.75}, "sites": [["Al", "8f", 0.215, 0.0963, 0.3079], ["Cr", "4e", 0, 0.4141, 0.25], ["Ac", "4e", 0, 0.8128, 0.25], ["O", "8f", 0.1033, 0.42, 0.6215], ["O", "8f", 0.1358, 0.2637, 0.2043], ["O", "8f", 0.1477, 0.0156, 0.538]], "relaxed_in": "r²SCAN+U (U = 1 eV on Cr)", "starting_structure": "a calculated one from the Alexandria database"}, "values": {"electron_mass_mₑ": 3.0, "electron_masses_by_direction_mₑ": {"at 4° from a": 2.2, "along b": 2.6, "at 4° from the normal to the ab plane": 5.6}, "electron_density_of_states_mass_mₑ": 2.9, "effective_density_of_conduction_states_at_300_K_per_cm3": 1.3e+20, "conduction_bottom_at": "near k = (0, 0, 0.43)", "distance_to_the_next_conduction_band_of_its_spin_eV": 0.0, "distance_to_the_conduction_bottom_of_the_other_spin_eV": 0.94, "hole_mass_mₑ": 8.0, "hole_masses_by_direction_mₑ": {"along b": 7.1, "at 2° from the normal to the bc plane": 7.5, "at 2° from c": 10}, "hole_density_of_states_mass_mₑ": 8.7, "effective_density_of_valence_states_at_300_K_per_cm3": 6.4e+20, "valence_top_at": "near k = (0.18, 0.43, 0.23)", "distance_to_the_next_valence_band_of_its_spin_eV": 0.0, "distance_to_the_valence_top_of_the_other_spin_eV": 0.92}, "ground_state": {"method": "r²SCAN+U", "program": "dft", "energy_above_hull_meV_per_atom": 44, "magnetic_order": "ferromagnetic", "kind_of_order_is_decided_in_this_method": false}, "notes_on_the_results": {"notes": ["The remaining notes are on the crystal's structure and ground state.", "The magnetic order is undecided, since the lowest states are too close to rank with confidence.", "The gap depends on the order: in r²SCAN+U and on the same k-points, another state, with opposed spins and no net moment, has a gap that is 0.08 eV wider."], "on_the_method": {"known_error": "We have no test on magnets or on bands as narrow as its holes', whose masses depend strongly on the functional and the U, and whose real carriers often hop as small polarons."}}, "run_times": {"this_property": ["r²SCAN+U single point with band energies, 6 runs (20 atoms, 192 k-points, spin-polarised): from 37 s (bands at 2 k-points) to 1.9 min (bands at 320 k-points) on 16 vCPUs (Intel Xeon), summing to 7.5 min.", "BoltzTraP2, band interpolation and Boltzmann transport (20 atoms, 8 bands, 584 irreducible k-points): 6 s on 4 vCPUs (AMD EPYC).", "Together these used 2.0 vCPU-hours."]}}